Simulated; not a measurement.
{"subject": "A step of wet etching: the Si–Si bond of Si(SiH₃)F₂–SiH₃, attacked in water by OH⁻, with no further water molecules", "context": "The cluster is a free molecule that stands for one site of silicon, with no lattice to hold it. The etchant is met in TMAH, KOH and ammonia baths. Clusters and etchants are crossed systematically, so this needn't be a workable etch, and one step's rate isn't a film's etch rate.", "cluster_smiles": "F[Si:1](F)([SiH3])[SiH3:2]", "etchant_smiles": "[OH-:3]", "numbered_atoms": "1 is the centre, 2 leaves it, and 3 or an atom like it attacks. Protons on N, O, S and halogens are free to move, so the names are of the starting forms.", "total_charge": -1, "method": {"search": "A learned potential (OrbMol-v2), with a correction for the solvent that we fitted to DFT, searched at random for the complexes, intermediates and saddles, with protons passing directly or by way of the other molecules. It kept only paths on which the named etchant breaks the named bond, though a water may bind the centre too, and which leave the cluster's other bonds whole. So an attack by another of the molecules, on another bond or on a capping group may be faster. Most of that search ran on a quicker network that we taught to copy the potential, which then refined the lowest. All structures are closed shells, so no path by way of radicals, or of the solid's own electrons and holes, was searched.", "structures_and_vibrations": "B3LYP-D4 in PySCF, in a C-PCM continuum of water with SMD's radii (but at least 2 Å for metals), then converged the lowest candidates, followed each saddle downhill to both its ends by relaxations in short steps, and gave the vibrations, by differences of its forces. Its basis is def2-SVP on H to F, and def2-TZVP on heavier atoms without the main groups' f functions, with diffuse functions on N, chalcogens and halogens. Every structure, vibration and energy here is from DFT or beyond. ", "energies": "Final energies are single points by PySCF, in the def2-TZVPD basis with density fitting, in SMD's continuum of water at 25 °C, with SMD18's radii for Br and I and at least 2 Å for each metal. Elements past Kr have def2's scalar-relativistic core potentials, and there is no other relativity, no spin–orbit coupling and no counterpoise correction. The second continuum is C-PCM, with 1.2 times the van der Waals radii (1.32 Å for H, and at least 2.4 Å for metals) and no surface tensions. The values in a vacuum are on the same structures. There most ions with two or more negative charges don't bind their last electrons, which only the basis holds in. CCSD(T) is a composite estimate of its basis limit in a vacuum, with ωB97M-V's solvation energy added: Hartree–Fock in quadruple zeta, MP2's correlation extrapolated from triple and quadruple zeta (both by PySCF), and Psi4's DLPNO-CCSD(T) less its local MP2 in triple zeta, with its normal cut-offs, but for a tight one on pairs and looser ones on triples. The bases are jun-cc-pV(n+d)Z for H, B to F and Al to Cl, cc-pwCVnZ for the d block, and aug-cc-pwCVnZ less its highest diffuse shell for the heavier p block, with core potentials from Cu on. The d block's outer cores and the heavier p block's d shells are correlated, and other cores are frozen. On 14 small reactions of ours, the local approximation was 0.014 eV (0.6% of their mean size) from canonical CCSD(T) on average, and at most 0.04 eV (3%), and bound every complex a little too weakly.", "charges_and_bond_orders": "Charges, Wiberg's bond orders (both in intrinsic atomic orbitals) and frontier levels are ωB97M-V's in SMD. Atoms are numbered by their lines in that point's own structure, and angles are in degrees.", "free_energies": "A free energy adds to each method's energy the zero-point and thermal terms of a rigid rotor and harmonic oscillator, with Grimme's free-rotor entropy for soft modes, at 1 mol/L. Each state is the lowest arrangement that was found for it, with no symmetry number or entropy of conformers, so values are for one bond. Changes of conformer and of hydrogen bonds, the moves of protons away from an intermediate's centre or within the reactants' and products' complexes, and a metal's uptake of water are all taken to be fast.", "barriers_and_rates": "The barrier is the largest rise in free energy along the path, from the separate reactants, their complex, or any intermediate that is reached before that rise's top. B3LYP-D4, with estimated thermal terms, judges which minima off the path are so reached. But where such a minimum seemed deep enough to raise the barrier, and its way in lay within about 30 kJ/mol of that top, ωB97M-V at 25 °C settles it for all methods. Every method's barrier is along the path that is lowest by ωB97M-V, which needn't be its own lowest. Rates are Eyring's, with no tunnelling or recrossing. The continuum is that of pure water at 25 °C at every temperature, which is a rough stand-in for a hot or concentrated bath, and its own entropy is counted in the energy. Bringing molecules together costs a gas's entropy here, so a barrier from the separate reactants probably grows too fast with temperature, by roughly 15 kJ/mol in 100 K, and these rates give no reliable activation energy."}, "known_errors": "These calculations missed their check against measurements, in every method. On 31 measured rates of molecules in water, ωB97M-V's barriers are 13 kJ/mol (17%) off on average, which is over a hundredfold in rate. It orders 49 of 53 clearly different pairs of molecules' rates rightly, but its differences are about as far off as the measured ones are large. Against 19 etch rates of Si, Ge and their compounds, each taken as one site's barrier, it's 27 kJ/mol (30%) off, and orders only 16 of 21 clear pairs rightly, so it doesn't predict selectivities. Its 22 activation energies are 30 kJ/mol (51%) too low on average. No molecule tested an oxidation, fluoride's attack on Si, or any bond of Si or Ge but Si–O, and nothing tested HfO₂, ZrO₂, a low-k film or any III–V compound but AlN. For Si–Si and Si–H bonds, ωB97M-V's barriers are 4 kJ/mol (5%) off on average against five etch rates of silicon, in baths with no oxidant. The continuum alone hydrates a small ion too weakly, so with few waters the separate reactants lie too high, by tens of kJ/mol where there are none, and the levels above them are too low. The barrier can still be much higher, with so little water to carry a proton or hydrate the group that leaves. Water's own path also runs in such a bath, so a barrier above water's doesn't mean that this etchant slows the step. In our own tests, three new searches in place of the one, with an earlier and less thorough way of following them up, moved 102 barriers by 4 kJ/mol (6%) on average, 13 of them by over 10, and by at most 26. Converging and vibrating the structures again in a triple-zeta basis on every atom moved 21 smaller cases' barriers by 1.2 kJ/mol (1.4%) on average, and by at most 4. The forces leave out the grid's response. Adding it, on a finer grid, moved 34 structures' free energies by 0.3 kJ/mol on average (0.4% of a typical barrier), and by at most 3.", "separate_reactants": {"about": "The zero of every level is the cluster alone at 1 mol/L, and the etchant together with its waters at 1 mol/L, each in the continuum.", "cluster": {"centre": "Si2", "centre's_charge": 1.17, "centre's_neighbours": [{"atoms": "Si2–Si5", "group": "SiH₃, which leaves", "length_ang": 2.356, "bond_order": 0.94, "charge": 0.35}, {"atoms": "Si2–F1", "group": "F", "length_ang": 1.63, "bond_order": 0.62, "charge": -0.58, "hydrogen_bonds_accepted": 0, "angle_from_the_leaving_atom": 108}, {"atoms": "Si2–F3", "group": "F", "length_ang": 1.63, "bond_order": 0.62, "charge": -0.58, "hydrogen_bonds_accepted": 0, "angle_from_the_leaving_atom": 108}, {"atoms": "Si2–Si4", "group": "SiH₃", "length_ang": 2.356, "bond_order": 0.94, "charge": 0.35, "angle_from_the_leaving_atom": 120}], "highest_filled_eV": -9.652, "lowest_empty_eV": 0.825}, "etchant_with_its_waters": {"molecules": "OH⁻", "highest_filled_eV": -9.125}}, "mechanism": "associative: the centre takes a new group, and the bond breaks afterwards", "lowest_path_found": [{"point": "the reactants' complex", "molecules": "Si₃H₆F₂ + OH⁻", "free_energy_at_25_C_kJ_per_mol": {"ωB97M-V": 17.0, "PBE0-D3(BJ)": 18.6, "r²SCAN-D4": 14.9, "LC-ωPBE-D3(BJ)": 19.7, "CCSD(T)": 18.5, "ωB97M-V in C-PCM": 19.7}, "energy_without_thermal_terms_by_ωB97M-V_kJ_per_mol": -10.0, "centre": "Si2", "centre's_charge": 1.16, "centre's_neighbours": [{"atoms": "Si2–Si5", "group": "SiH₃, which leaves", "length_ang": 2.356, "bond_order": 0.94, "charge": 0.35}, {"atoms": "Si2–F1", "group": "F", "length_ang": 1.632, "bond_order": 0.62, "charge": -0.59, "hydrogen_bonds_accepted": 0, "angle_from_the_leaving_atom": 107}, {"atoms": "Si2–F3", "group": "F", "length_ang": 1.633, "bond_order": 0.62, "charge": -0.59, "hydrogen_bonds_accepted": 0, "angle_from_the_leaving_atom": 106}, {"atoms": "Si2–Si4", "group": "SiH₃", "length_ang": 2.357, "bond_order": 0.94, "charge": 0.35, "angle_from_the_leaving_atom": 124}]}, {"point": "held point 1", "what": "No lower saddle was found for this part, in which Si2–O6 forms. In its place this is the structure relaxed with Si2–O6 held apart, from which DFT falls to the bonded side when it's let go.", "force_left_on_that_bond_eV_per_ang": 0.06, "free_energy_at_25_C_kJ_per_mol": {"ωB97M-V": 18.8, "PBE0-D3(BJ)": 20.8, "r²SCAN-D4": 16.1, "LC-ωPBE-D3(BJ)": 22.3, "CCSD(T)": 20.4, "ωB97M-V in C-PCM": 19.8}, "energy_without_thermal_terms_by_ωB97M-V_kJ_per_mol": -10.4, "centre": "Si2", "centre's_charge": 1.16, "centre's_neighbours": [{"atoms": "Si2–Si5", "group": "SiH₃, which leaves", "length_ang": 2.362, "bond_order": 0.94, "charge": 0.35}, {"atoms": "Si2–F1", "group": "F", "length_ang": 1.63, "bond_order": 0.62, "charge": -0.59, "hydrogen_bonds_accepted": 0, "angle_from_the_leaving_atom": 108}, {"atoms": "Si2–F3", "group": "F", "length_ang": 1.633, "bond_order": 0.61, "charge": -0.59, "hydrogen_bonds_accepted": 0, "angle_from_the_leaving_atom": 107}, {"atoms": "Si2–Si4", "group": "SiH₃", "length_ang": 2.362, "bond_order": 0.94, "charge": 0.35, "angle_from_the_leaving_atom": 121}, {"atoms": "Si2–O6", "group": "OH", "length_ang": 3.768, "bond_order": 0, "charge": -1.29, "hydrogen_bonds_accepted": 0, "angle_from_the_leaving_atom": 75}]}, {"point": "intermediate 1", "what": "an adduct", "molecules": "Si₃H₇OF₂⁻", "free_energy_at_25_C_kJ_per_mol": {"ωB97M-V": -110.7, "PBE0-D3(BJ)": -106.7, "r²SCAN-D4": -112.5, "LC-ωPBE-D3(BJ)": -108.2, "CCSD(T)": -101.3, "ωB97M-V in C-PCM": -142.0}, "energy_without_thermal_terms_by_ωB97M-V_kJ_per_mol": -153.0, "centre": "Si2", "centre's_charge": 1.22, "centre's_neighbours": [{"atoms": "Si2–Si5", "group": "SiH₃, which leaves", "length_ang": 2.36, "bond_order": 0.9, "charge": 0.28}, {"atoms": "Si2–F1", "group": "F", "length_ang": 1.786, "bond_order": 0.42, "charge": -0.68, "hydrogen_bonds_accepted": 0, "angle_from_the_leaving_atom": 87}, {"atoms": "Si2–F3", "group": "F", "length_ang": 1.756, "bond_order": 0.43, "charge": -0.67, "hydrogen_bonds_accepted": 0, "angle_from_the_leaving_atom": 93}, {"atoms": "Si2–Si4", "group": "SiH₃", "length_ang": 2.361, "bond_order": 0.9, "charge": 0.28, "angle_from_the_leaving_atom": 122}, {"atoms": "Si2–O6", "group": "OH", "length_ang": 1.695, "bond_order": 0.69, "charge": -0.92, "hydrogen_bonds_accepted": 0, "angle_from_the_leaving_atom": 119}]}, {"point": "saddle 1", "what": "Between the two ends of its descents, Si2–Si5 breaks.", "unstable_mode_per_cm": "91i", "that_mode_mostly_changes": ["Si2–Si5"], "free_energy_at_25_C_kJ_per_mol": {"ωB97M-V": -76.5, "PBE0-D3(BJ)": -72.0, "r²SCAN-D4": -77.5, "LC-ωPBE-D3(BJ)": -57.6, "CCSD(T)": -68.9, "ωB97M-V in C-PCM": -110.8}, "energy_without_thermal_terms_by_ωB97M-V_kJ_per_mol": -114.0, "centre": "Si2", "centre's_charge": 1.58, "centre's_neighbours": [{"atoms": "Si2–Si5", "group": "SiH₃, which leaves", "length_ang": 3.398, "bond_order": 0.15, "charge": -0.28}, {"atoms": "Si2–F1", "group": "F", "length_ang": 1.632, "bond_order": 0.59, "charge": -0.6, "hydrogen_bonds_accepted": 0, "angle_from_the_leaving_atom": 176}, {"atoms": "Si2–F3", "group": "F", "length_ang": 1.622, "bond_order": 0.61, "charge": -0.59, "hydrogen_bonds_accepted": 0, "angle_from_the_leaving_atom": 83}, {"atoms": "Si2–Si4", "group": "SiH₃", "length_ang": 2.324, "bond_order": 0.93, "charge": 0.31, "angle_from_the_leaving_atom": 74}, {"atoms": "Si2–O6", "group": "OH", "length_ang": 1.639, "bond_order": 0.77, "charge": -0.92, "hydrogen_bonds_accepted": 0, "angle_from_the_leaving_atom": 75}]}, {"point": "intermediate 2", "what": "an intermediate with the bond broken and a new group on the centre", "molecules": "Si₂H₄OF₂ + SiH₃⁻", "free_energy_at_25_C_kJ_per_mol": {"ωB97M-V": -88.6, "PBE0-D3(BJ)": -86.3, "r²SCAN-D4": -95.4, "LC-ωPBE-D3(BJ)": -71.9, "CCSD(T)": -82.5, "ωB97M-V in C-PCM": -122.9}, "energy_without_thermal_terms_by_ωB97M-V_kJ_per_mol": -116.4, "centre": "Si2", "centre's_charge": 1.63, "centre's_neighbours": [{"atoms": "Si2–Si5", "group": "SiH₃, which leaves", "length_ang": 4.105, "bond_order": 0, "charge": -0.21}, {"atoms": "Si2–F1", "group": "F", "length_ang": 1.622, "bond_order": 0.61, "charge": -0.59, "hydrogen_bonds_accepted": 0, "angle_from_the_leaving_atom": 132}, {"atoms": "Si2–F3", "group": "F", "length_ang": 1.623, "bond_order": 0.61, "charge": -0.59, "hydrogen_bonds_accepted": 0, "angle_from_the_leaving_atom": 123}, {"atoms": "Si2–Si4", "group": "SiH₃", "length_ang": 2.335, "bond_order": 0.92, "charge": 0.3, "angle_from_the_leaving_atom": 72}, {"atoms": "Si2–O6", "group": "OH", "length_ang": 1.607, "bond_order": 0.85, "charge": -0.96, "hydrogen_bonds_accepted": 0, "angle_from_the_leaving_atom": 45}]}, {"point": "saddle 2", "what": "Between the two ends of its descents, H13 moves from O6 to Si5.", "unstable_mode_per_cm": "436i", "that_mode_mostly_changes": ["Si5–H13", "O6–H13"], "free_energy_at_25_C_kJ_per_mol": {"ωB97M-V": -90.1, "PBE0-D3(BJ)": -89.3, "r²SCAN-D4": -100.4, "LC-ωPBE-D3(BJ)": -74.9, "CCSD(T)": -83.5, "ωB97M-V in C-PCM": -123.8}, "energy_without_thermal_terms_by_ωB97M-V_kJ_per_mol": -112.6, "note": "By ωB97M-V, with the thermal terms, it lies under a neighbouring minimum, and so is no barrier from that side.", "centre": "Si2", "centre's_charge": 1.63, "centre's_neighbours": [{"atoms": "Si2–Si5", "group": "SiH₃, which leaves", "length_ang": 4.08, "bond_order": 0, "charge": -0.14}, {"atoms": "Si2–F1", "group": "F", "length_ang": 1.626, "bond_order": 0.61, "charge": -0.59, "hydrogen_bonds_accepted": 0, "angle_from_the_leaving_atom": 129}, {"atoms": "Si2–F3", "group": "F", "length_ang": 1.626, "bond_order": 0.61, "charge": -0.59, "hydrogen_bonds_accepted": 0, "angle_from_the_leaving_atom": 127}, {"atoms": "Si2–Si4", "group": "SiH₃", "length_ang": 2.336, "bond_order": 0.91, "charge": 0.29, "angle_from_the_leaving_atom": 73}, {"atoms": "Si2–O6", "group": "OH", "length_ang": 1.6, "bond_order": 0.89, "charge": -0.98, "hydrogen_bonds_accepted": 0, "angle_from_the_leaving_atom": 43}], "other_changing_bonds": [{"atoms": "Si5–H13", "length_ang": 1.984, "bond_order": 0.4}, {"atoms": "O6–H13", "length_ang": 1.125, "bond_order": 0.5}], "other_imaginary_modes_counted_as_real_per_cm": ["36i"]}, {"point": "the products' complex", "molecules": "Si₂H₃OF₂⁻ + SiH₄", "free_energy_at_25_C_kJ_per_mol": {"ωB97M-V": -187.6, "PBE0-D3(BJ)": -168.4, "r²SCAN-D4": -185.7, "LC-ωPBE-D3(BJ)": -173.8, "CCSD(T)": -183.9, "ωB97M-V in C-PCM": -208.6}, "energy_without_thermal_terms_by_ωB97M-V_kJ_per_mol": -216.7, "centre": "Si2", "centre's_charge": 1.58, "centre's_neighbours": [{"atoms": "Si2–Si5", "group": "SiH₄, which leaves", "length_ang": 4.161, "bond_order": 0, "charge": 0.57}, {"atoms": "Si2–F1", "group": "F", "length_ang": 1.645, "bond_order": 0.56, "charge": -0.62, "hydrogen_bonds_accepted": 0}, {"atoms": "Si2–F3", "group": "F", "length_ang": 1.647, "bond_order": 0.56, "charge": -0.61, "hydrogen_bonds_accepted": 0}, {"atoms": "Si2–Si4", "group": "SiH₃", "length_ang": 2.343, "bond_order": 0.88, "charge": 0.25}, {"atoms": "Si2–O6", "group": "O", "length_ang": 1.558, "bond_order": 1.15, "charge": -1.19, "hydrogen_bonds_accepted": 0}]}], "barrier": {"at_25_C_kJ_per_mol": {"ωB97M-V": 34.2, "PBE0-D3(BJ)": 34.7, "r²SCAN-D4": 35.0, "LC-ωPBE-D3(BJ)": 50.6, "CCSD(T)": 32.3, "ωB97M-V in C-PCM": 31.2}, "range_over_the_methods_kJ_per_mol": 19.4, "that_range_as_percent_of_ωB97M-V's_barrier": 57, "by_ωB97M-V_it_runs": "from intermediate 1 to saddle 1", "its_parts_by_ωB97M-V_kJ_per_mol": {"energy_in_a_vacuum": 22.3, "the_continuum": 16.6, "zero_point_energy": -4.5, "thermal_enthalpy": -1.1, "minus_T_times_entropy": 0.8}, "the_same_rise_by_the_structures'_B3LYP-D4_kJ_per_mol": 45.4}, "rates": [{"celsius": 25, "barrier_by_ωB97M-V_kJ_per_mol": 34.2, "log10_of_the_rate_per_second_with_1_mol_per_L_of_etchant": {"ωB97M-V": 6.8, "PBE0-D3(BJ)": 6.7, "r²SCAN-D4": 6.7, "LC-ωPBE-D3(BJ)": 3.9, "CCSD(T)": 7.1, "ωB97M-V in C-PCM": 7.3}}, {"celsius": 80, "barrier_by_ωB97M-V_kJ_per_mol": 34.2, "log10_of_the_rate_per_second_with_1_mol_per_L_of_etchant": {"ωB97M-V": 7.8, "PBE0-D3(BJ)": 7.7, "r²SCAN-D4": 7.7, "LC-ωPBE-D3(BJ)": 5.4, "CCSD(T)": 8.1, "ωB97M-V in C-PCM": 8.3}}], "net_reaction": {"about": "That bond's reaction with the neutral reagent, between separate molecules in the continuum with no explicit water, each at 1 mol/L but for water, which is pure. Against eight measured equilibria, ωB97M-V's net reactions are 28 kJ/mol (109%) too favourable for the four in which HF replaces a borate's OH, and 6 (47%) off on average for the rest.", "smiles": "F[Si](F)([SiH3])[SiH3] + O >> O[Si](F)(F)[SiH3] + [SiH4]", "free_energy_at_25_C_kJ_per_mol": {"ωB97M-V": -133.8, "PBE0-D3(BJ)": -112.8, "r²SCAN-D4": -127.5, "LC-ωPBE-D3(BJ)": -120.1, "CCSD(T)": -129.5, "ωB97M-V in C-PCM": -138.4}, "energy_without_thermal_terms_by_ωB97M-V_kJ_per_mol": -118.2}, "starts_in_the_search": 12188, "series": ["Si–SiH₃, with F or SiH₃ on the centre, in which what changes is the number of SiH₃ groups on the centre", "Si(SiH₃)–SiH₃, with H or F on the centre, in which what changes is the number of F groups on the centre", "Si(SiH₃)–SiH₃, with OH or F on the centre, in which what changes is the number of F groups on the centre", "MF₂ with two M′H₃ groups, one of which leaves, in which what changes is the elements M and M′", "Si(SiH₃)F₂–SiH₃ with each etchant"], "structures_ang": {"the separate cluster": ["F 0.910 0.989 1.767", "Si 0.670 0.075 0.439", "F 2.112 -0.649 0.212", "Si 0.292 1.518 -1.384", "Si -0.909 -1.588 0.980", "H 1.452 2.432 -1.536", "H -0.944 2.298 -1.127", "H 0.124 0.700 -2.611", "H -2.196 -0.929 1.316", "H -0.420 -2.374 2.141", "H -1.090 -2.474 -0.197"], "the reactants' complex": ["F 0.690 -1.300 2.117", "Si -0.170 -0.922 0.782", "F -1.331 -2.070 0.749", "Si 1.218 -1.321 -1.081", "Si -1.262 1.121 1.211", "O 0.805 2.388 -1.604", "H 1.516 -2.778 -1.103", "H 2.479 -0.555 -0.949", "H 0.503 -0.941 -2.323", "H -2.217 0.880 2.325", "H -2.007 1.552 0.003", "H -0.276 2.152 1.613", "H 0.051 1.796 -1.739"], "held point 1": ["F -0.623 0.720 1.982", "Si 0.483 0.089 0.965", "F 1.741 -0.227 1.957", "Si -0.317 -1.985 0.166", "Si 1.180 1.782 -0.528", "O -2.407 0.518 -1.415", "H -1.783 -2.079 0.372", "H 0.011 -2.118 -1.274", "H 0.357 -3.071 0.925", "H 1.374 1.191 -1.875", "H 0.157 2.854 -0.586", "H 2.467 2.345 -0.045", "H -2.639 -0.020 -0.645"], "intermediate 1": ["F -0.483 1.720 0.073", "Si -0.522 -0.062 0.179", "F -0.566 -1.815 0.280", "Si 1.217 -0.075 1.775", "Si -0.083 -0.096 -2.140", "O -2.131 -0.015 0.709", "H 1.641 1.265 2.275", "H 0.856 -0.885 2.978", "H 2.444 -0.716 1.211", "H 1.254 0.502 -2.437", "H -0.085 -1.446 -2.778", "H -1.073 0.731 -2.894", "H -2.467 0.891 0.768"], "saddle 1": ["F -1.539 -0.672 2.685", "Si -0.746 -0.042 1.405", "F 0.414 0.798 2.166", "Si 0.106 -1.809 0.158", "Si 0.681 1.336 -1.354", "O -1.900 0.945 0.789", "H -0.710 -1.963 -1.070", "H 1.524 -1.558 -0.192", "H 0.036 -3.082 0.934", "H 0.998 0.527 -2.605", "H 0.561 2.702 -2.027", "H 2.109 1.491 -0.847", "H -1.534 1.327 -0.043"], "intermediate 2": ["F -2.388 -0.730 2.055", "Si -0.895 -0.228 1.666", "F -0.185 -0.153 3.124", "Si 0.183 -1.827 0.350", "Si 0.590 1.639 -1.674", "O -0.996 1.250 1.043", "H -0.561 -1.996 -0.922", "H 1.566 -1.370 0.071", "H 0.223 -3.122 1.078", "H 0.654 0.461 -2.636", "H 0.207 2.718 -2.679", "H 2.082 1.935 -1.599", "H -0.478 1.422 0.124"], "saddle 2": ["F -2.413 -0.728 1.955", "Si -0.900 -0.217 1.652", "F -0.274 -0.161 3.152", "Si 0.231 -1.829 0.395", "Si 0.556 1.639 -1.677", "O -0.938 1.253 1.021", "H -0.479 -2.028 -0.893", "H 1.613 -1.358 0.132", "H 0.279 -3.115 1.136", "H 0.385 0.558 -2.730", "H 0.272 2.860 -2.536", "H 2.073 1.709 -1.651", "H -0.404 1.416 0.044"], "the products' complex": ["F -0.492 2.277 0.414", "Si -1.516 1.003 0.231", "F -2.914 1.829 -0.047", "Si -0.983 0.017 -1.827", "Si 2.014 -0.908 1.325", "O -1.588 0.073 1.479", "H -0.926 1.018 -2.928", "H -2.014 -0.995 -2.185", "H 0.332 -0.673 -1.767", "H 1.683 -0.606 2.739", "H 1.891 0.322 0.508", "H 3.413 -1.404 1.250", "H 1.100 -1.953 0.806"]}, "run_times": ["search by a learned potential (OrbMol-v2) plus a model of solvation, 2 runs (11 to 13 atoms): 17 to 843 s each on 16 vCPUs (AMD EPYC).", "convergence of saddles, with the descents to their ends, by B3LYP-D4 in C-PCM water, in PySCF, 4 runs (13 atoms): 199 to 407 s each on 4 vCPUs (AMD EPYC).", "relaxation of the lowest candidates by B3LYP-D4 in C-PCM water, in PySCF, 9 runs (2 to 13 atoms): 13 to 314 s each on 4 vCPUs (AMD EPYC, Intel Xeon).", "vibrations by B3LYP-D4 in C-PCM water, in PySCF, 7 runs (13 atoms): 111 to 174 s each on 16 vCPUs (AMD EPYC, Intel Xeon).", "vibrations by B3LYP-D4 in C-PCM water, in PySCF, 5 runs (2 to 11 atoms): 4 to 132 s each on 4 vCPUs (AMD EPYC).", "search by a learned potential (OrbMol-v2) plus a model of solvation, 4 runs (2 to 9 atoms): 10 to 184 s each on 4 vCPUs (AMD EPYC).", "def2-TZVPD single points in PySCF, in four functionals in SMD water, and in ωB97M-V also in C-PCM and a vacuum, 12 runs (2 to 13 atoms): 11 to 194 s each on 4 vCPUs (AMD EPYC, Intel Xeon)."]}